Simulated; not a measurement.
{"formula": "CuNi2TeO6", "space_group": "P1", "property": "relaxed structure and formation energy", "method": {"name": "r²SCAN+U (U = 2.4 eV on Ni)", "program": "dft", "known_error": "On oxides and halides with a U in our tests, it missed measured formation enthalpies by 0.03 eV per atom and volumes by 1% on average. Its competing phases and elements may have used any of our builds. Put on one zero, their energies agreed within 0.13 meV per atom in nine of ten, but about one magnetic run in fifty ended in another state."}, "notes": ["A learned potential took the relaxation's first steps, and DFT finished it. No distortion of lower symmetry was looked for, except any that an order of spins or orbitals brings, so the crystal may be unstable against one.", "The values with spin–orbit coupling rest on a further run, with no atom moved and the spins started along c. All the others leave it out.", "The hull is built from a list of measured and predicted phases of these elements, in the same method. Most of those were relaxed by a learned potential and then loosely by DFT, which in a few left the potential's cell as it was.", "The energies of the metals with a U, and of O₂, F₂ and Cl₂, each have a shift that is fitted to measured formation enthalpies.", "A label such as Ni1 counts that element's sites, in the structure's order.", "The formation energy is relative to fcc Cu, Ni's fitted energy, trigonal Te and O₂'s fitted energy.", "Our list of phases has no other structure of this formula, so none was compared.", "r²SCAN binds monovalent Cu in oxides too weakly against divalent Cu and the metal, by about 0.1 eV for each Cu atom in our test against measurement. So it makes Cu₂O unstable against CuO and Cu, though the real one is stable.", "r²SCAN+U can choose the wrong magnetic order, or give one to a crystal that really has none."], "caution": "Some of these results are doubtful; see the notes after them.", "structure": {"cell": {"a": 5.018, "b": 5.156, "c": 5.375, "alpha": 63.18, "beta": 89.52, "gamma": 61.64}, "sites": [["Cu", "1a", 0, 0, 0], ["Ni", "1a", 0.2069, 0.5831, 0.6081], ["Ni", "1a", 0.7246, 0.5607, 0.1343], ["Te", "1a", 0.5148, 0.9733, 0.5324], ["O", "1a", 0.1352, 0.08, 0.3154], ["O", "1a", 0.3012, 0.0914, 0.8074], ["O", "1a", 0.4399, 0.4219, 0.3402], ["O", "1a", 0.5932, 0.5196, 0.794], ["O", "1a", 0.7918, 0.803, 0.3159], ["O", "1a", 0.9039, 0.7929, 0.811]], "relaxed_in": "r²SCAN+U (U = 2.4 eV on Ni)", "before_relaxation": {"source": "a calculated one from the Alexandria database", "space_group": "P1", "cell": {"a": 5.077, "b": 5.209, "c": 5.418, "alpha": 63.32, "beta": 89.62, "gamma": 61.82}, "sites": [["Cu", "1a", 0, 0, 0], ["Ni", "1a", 0.2049, 0.5827, 0.6103], ["Ni", "1a", 0.724, 0.5578, 0.1361], ["Te", "1a", 0.5138, 0.973, 0.5322], ["O", "1a", 0.1322, 0.0789, 0.3148], ["O", "1a", 0.3011, 0.091, 0.8087], ["O", "1a", 0.4369, 0.4227, 0.3384], ["O", "1a", 0.5928, 0.5189, 0.7929], ["O", "1a", 0.7929, 0.8001, 0.3161], ["O", "1a", 0.9022, 0.792, 0.8128]]}}, "values": {"formation_energy_eV_per_atom": -1.135, "energy_above_hull_meV_per_atom": 31, "band_gap_eV": 0.77, "gap_is_direct": false, "least_direct_gap_eV": 0.79, "density_g_per_cm3": 6.37, "volume_Å3_per_atom": 10.54, "magnetic_order": "ferrimagnetic", "kind_of_order_is_decided_in_this_method": false, "net_moment_μB_per_formula_unit": 1.0, "formation_energy_with_spin_orbit_eV_per_atom": -1.128, "band_gap_with_spin_orbit_eV": 0.76, "dimensions_of_bonding": 3, "is_polar": true, "nearest_neighbours_Å": {"Te–O": 1.89, "Cu–O": 1.95, "Ni–O": 2.0}, "neighbours": {"Cu": "6 O (5 at 1.95 to 2.18 and 1 at 2.45 Å) [CuO₆ octahedron, uneven bonds, angles 77 to 104°]", "Ni1": "6 O at 2.00 to 2.16 Å [NiO₆ octahedron, angles 79 to 103°]", "Ni2": "6 O at 2.00 to 2.30 Å [NiO₆ octahedron, uneven bonds, angles 74 to 106°]", "Te": "6 O at 1.89 to 2.00 Å [TeO₆ octahedron, angles 82 to 98°]", "O1, O4, O5 and O6": "1 Te at 1.94 to 2.00 Å, 2 Ni at 2.00 to 2.16 Å and 1 Cu at 1.97 to 2.18 Å", "O2": "1 Cu at 1.95 Å, 1 Te at 1.97 Å and 2 Ni at 2.05 and 2.30 Å", "O3": "1 Te at 1.89 Å, 2 Ni at 2.00 and 2.06 Å and 1 Cu at 2.45 Å"}, "shortest_distances_of_other_pairs_Å": {"Cu–Ni": 2.82, "Ni–Ni": 3.6}, "lowest_mixture_of_other_formulas": [{"formula": "Ni3TeO6", "space_group": "R3", "share_of_atoms": 0.5, "formation_energy_eV_per_atom": -1.263, "structure_is_from": "the Materials Project"}, {"formula": "NiTeO4", "space_group": "P2_1/c", "share_of_atoms": 0.3, "formation_energy_eV_per_atom": -1.219, "structure_is_from": "the Materials Project"}, {"formula": "CuO", "space_group": "C2/c", "share_of_atoms": 0.2, "formation_energy_eV_per_atom": -0.845, "structure_is_from": "the Materials Project"}], "energy_above_that_mixture_meV_per_atom": 31}, "notes_on_the_results": {"notes": ["Through its 6 O, Cu shares a face with 1 Ni, edges with 3 Ni, and corners with 3 Ni and 6 Te. Through its 6 O, Ni1 shares a face with 1 Cu, edges with 3 Te, and corners with 3 Cu and 6 Ni (Ni–O–Ni 123 to 136°). Through its 6 O, Ni2 shares a face with 1 Te, edges with 3 Cu, and corners with 6 Ni (Ni–O–Ni 123 to 136°) and 3 Te. Through its 6 O, Te shares a face with 1 Ni, edges with 3 Ni, and corners with 6 Cu and 3 Ni.", "The magnetic order is undecided, since the lowest states are too close to rank with confidence.", "The gap depends on the order: in r²SCAN+U and on the same k-points, another state, with opposed spins and no net moment, has a gap that is 0.12 eV wider.", "Occupations of the d shells' natural orbitals, out of 1 for each spin, with U = 2.4 eV on Ni: Ni1, majority 1.00 × 3, 0.99 × 2 and minority 1.00 × 2, 0.99, 0.16, 0.14; Ni2, majority 1.00 × 3, 0.99 × 2 and minority 1.00, 0.99 × 2, 0.16, 0.13.", "The band gap is indirect, from Γ to a point near k = (0.28, 0.3, 0.51). Both edges of the gap belong to the minority spin. The least direct gap within one spin lies at a point near k = (0.28, 0.37, 0.52). Here k is in the reciprocal axes of the conventional cell.", "The crystal has moments on Cu, which has no U, and in our tests on such compounds the gap in r²SCAN+U was typically a third of HSE06's."]}, "run_times": {"relaxation_and_ground_state": ["The learned potential PET-OMat, first guess at the structure, which DFT may not use (10 atoms): 13 s on 4 vCPUs (AMD EPYC).", "r²SCAN+U single point, 2 runs (10 atoms): 18 s (180 k-points, light settings) and 24 s (80 k-points, spin-polarised) on 4 vCPUs (AMD EPYC).", "r²SCAN+U single point, 40 runs (spin-polarised): from 8 s (10 atoms, 180 k-points, light settings) to 39 s (20 atoms, 192 k-points) on 16 vCPUs (AMD EPYC), summing to 14 min.", "r²SCAN+U relaxation, 3 runs (spin-polarised, 6 steps): from 24 s (10 atoms, 180 k-points) to 38 s (20 atoms, 108 k-points) on 16 vCPUs (AMD EPYC), summing to 97 s.", "r²SCAN+U single point with band energies, 3 runs (10 atoms, spin-polarised): from 15 s (5×5×5 k-mesh, bands at 22 k-points) to 57 s (384 k-points, bands at 586 k-points) on 16 vCPUs (AMD EPYC), summing to 1.8 min.", "r²SCAN+U+SOC single point with band energies (10 atoms, 5×5×5 k-mesh, bands at 22 k-points): 1.9 min on 16 vCPUs (AMD EPYC).", "Together these used 5.1 vCPU-hours."]}}